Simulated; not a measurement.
{"formula": "GeTa3S6", "space_group": "P6_3/mcm", "property": "relaxed structure and formation energy", "method": {"name": "r²SCAN", "program": "dft", "known_error": "On compounds other than oxides and halides in our tests, it missed measured formation enthalpies by 0.06 eV per atom and volumes by 1.6% on average. Its competing phases and elements may have used any of our builds. Put on one zero, their energies agreed within 0.13 meV per atom in nine of ten, but about one magnetic run in fifty ended in another state."}, "notes": ["A learned potential took the relaxation's first steps, and DFT finished it. No distortion of lower symmetry was looked for, except any that an order of spins or orbitals brings, so the crystal may be unstable against one.", "The values with spin–orbit coupling rest on a further run, with no atom moved. All the others leave it out.", "The hull is built from a list of measured and predicted phases of these elements, in the same method. Most of those were relaxed by a learned potential and then loosely by DFT, which in a few left the potential's cell as it was.", "In our tests the cohesive energies of 22 transition metals missed by 0.4 eV per atom on average, and a compound carries its elements' errors in proportion.", "The states at the Fermi level are averaged over about 0.1 eV.", "A label such as Ta1 counts that element's sites, in the structure's order.", "Our list of phases has no other structure of this formula, so none was compared."], "structure": {"cell": {"a": 5.776, "c": 13.642}, "sites": [["Ge", "2b", 0, 0, 0], ["Ta", "2a", 0, 0, 0.25], ["Ta", "4c", "1/3", "2/3", 0.25], ["S", "12k", 0.3345, 0, 0.1358]], "relaxed_in": "r²SCAN", "before_relaxation": {"source": "a guess, made by putting other elements into another crystal's structure, and relaxing or resizing it with learned potentials", "space_group": "P6_3/mcm", "cell": {"a": 5.774, "c": 13.691}, "sites": [["Ge", "2b", 0, 0, 0], ["Ta", "2a", 0, 0, 0.25], ["Ta", "4c", "1/3", "2/3", 0.25], ["S", "12k", 0.3339, 0, 0.1359]]}}, "values": {"formation_energy_eV_per_atom": -1.08, "energy_above_hull_meV_per_atom": 0, "cohesive_energy_eV_per_atom": 5.63, "band_gap_eV": 0.0, "states_at_fermi_level_per_eV_per_atom": 0.25, "unenhanced_sommerfeld_coefficient_mJ_per_K2_per_mol_of_atoms": 0.59, "density_g_per_cm3": 6.81, "volume_Å3_per_atom": 19.71, "magnetic_order": "none", "formation_energy_with_spin_orbit_eV_per_atom": -1.075, "band_gap_with_spin_orbit_eV": 0.0, "states_at_fermi_level_with_spin_orbit_per_eV_per_atom": 0.25, "dimensions_of_bonding": 3, "is_polar": false, "nearest_neighbours_Å": {"Ta–S": 2.47, "Ge–S": 2.68}, "neighbours": {"Ge": "6 S at 2.68 Å [GeS₆ octahedron, angles 77 to 103°]", "Ta1": "6 S at 2.48 Å and 6 Ta at 3.33 Å [TaS₆ trigonal prism]", "Ta2": "6 S at 2.47 Å and 6 Ta at 3.33 Å [TaS₆ trigonal prism]", "S": "3 Ta (2 at 2.47 and 1 at 2.48 Å) and 1 Ge at 2.68 Å"}, "shortest_distances_of_other_pairs_Å": {"Ge–Ta": 3.41}, "lowest_mixture_of_other_formulas": [{"formula": "TaS2", "space_group": "P6_3/mmc", "share_of_atoms": 0.9, "formation_energy_eV_per_atom": -1.2, "structure_is_from": "the Materials Project"}, {"formula": "Ge", "share_of_atoms": 0.1}], "energy_above_that_mixture_meV_per_atom": -1}, "notes_on_the_results": {"notes": ["Through its 6 S, Ge shares faces with 2 Ta, and corners with 12 Ta. Through its 6 S, Ta1 shares faces with 2 Ge, and edges with 6 Ta. Through its 6 S, Ta2 shares edges with 6 Ta, and corners with 6 Ge.", "The formation energy is relative to diamond Ge, bcc Ta and orthorhombic S₈.", "The relaxed crystal is itself among the listed phases, one built by analogy with a form of SnTa₃S₆.", "No lower state came from starting with parallel spins.", "Its electrons could fill whole bands, but these overlap the next by at least 1.57 eV."]}, "run_times": {"relaxation_and_ground_state": ["The learned potential PET-MAD, first guess at the structure, which DFT may not use (20 atoms): 15 s on 4 vCPUs (AMD EPYC).", "r²SCAN single point, 2 runs (20 atoms): 15 s (108 k-points, light settings) and 23 s (32 k-points, spin-polarised) on 4 vCPUs (AMD EPYC).", "r²SCAN single point, 3 runs (20 atoms): from 9 s to 9 s (both of those: 108 k-points, spin-polarised, light settings) on 16 vCPUs (AMD EPYC), summing to 27 s.", "r²SCAN relaxation (20 atoms, 147 k-points, 4 steps): 8 s on 16 vCPUs (AMD EPYC).", "r²SCAN single point with band energies (20 atoms, 147 k-points, bands at 71 k-points): 12 s on 16 vCPUs (AMD EPYC).", "r²SCAN single point with density of states (20 atoms, 75 k-points, 600-point k-mesh for the density of states): 11 s on 16 vCPUs (AMD EPYC).", "r²SCAN+SOC single point with density of states (20 atoms, 75 k-points, 600-point k-mesh for the density of states): 31 s on 16 vCPUs (AMD EPYC).", "Together these used 27 vCPU-minutes."]}}